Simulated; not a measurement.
{"formula": "Y3Mg2Ir2PdZn", "space_group": "Amm2", "property": "relaxed structure and formation energy", "method": {"name": "r²SCAN", "program": "our DFT code", "known_error": "On alloys and other crystals with few anions or none in our tests, it missed measured formation enthalpies by 0.05 eV per atom and volumes by 1.5% on average. Its competing phases and elements may have used one too. Put on one zero, their energies agreed within 0.13 meV per atom in nine of ten, but about one magnetic run in fifty ended in another state."}, "notes": ["A learned potential took the relaxation's first steps, and DFT finished it. No distortion of lower symmetry was looked for, except any that an order of spins or orbitals brings, so the crystal may be unstable against one.", "The values with spin–orbit coupling rest on a further run, with no atom moved. All the others leave it out. In our tests on six compounds, our DFT code and VASP differed by 0.01 eV per atom on average in the coupling's effect on the formation energy.", "The hull is built from a list of measured and predicted phases of these elements, in the same method. Most of those were relaxed by a learned potential and then loosely by DFT, which in a few left the potential's cell as it was.", "In our tests the cohesive energies of 22 transition metals missed by 0.4 eV per atom on average, and a compound carries its elements' errors in proportion.", "The states at the Fermi level are averaged over about 0.1 eV.", "A label such as Y1 counts that element's sites, in the structure's order.", "Our list of phases has no other structure of this formula, so none was compared."], "structure": {"cell": {"a": 3.953, "b": 12.596, "c": 7.287}, "sites": [["Y", "2a", 0, 0, 0], ["Y", "4d", 0, 0.2029, 0.3594], ["Mg", "4e", 0.5, 0.1221, 0.6949], ["Ir", "4e", 0.5, 0.1672, 0.0699], ["Pd", "2a", 0, 0, 0.5613], ["Zn", "2b", 0.5, 0, 0.3181]], "relaxed_in": "r²SCAN", "before_relaxation": {"source": "a calculated one from the Open Quantum Materials Database", "space_group": "Amm2", "cell": {"a": 3.996, "b": 12.645, "c": 7.295}, "sites": [["Y", "2a", 0, 0, 0], ["Y", "4d", 0, 0.2036, 0.3617], ["Mg", "4e", 0.5, 0.1231, 0.6964], ["Ir", "4e", 0.5, 0.1669, 0.0721], ["Pd", "2a", 0, 0, 0.5674], ["Zn", "2b", 0.5, 0, 0.3204]]}}, "values": {"formation_energy_eV_per_atom": -0.73, "energy_above_hull_meV_per_atom": 3, "cohesive_energy_eV_per_atom": 4.69, "band_gap_eV": 0.0, "states_at_fermi_level_per_eV_per_atom": 0.68, "unenhanced_sommerfeld_coefficient_mJ_per_K2_per_mol_of_atoms": 1.6, "density_g_per_cm3": 7.98, "volume_Å3_per_atom": 20.16, "magnetic_order": "none", "formation_energy_with_spin_orbit_eV_per_atom": -0.716, "band_gap_with_spin_orbit_eV": 0.0, "states_at_fermi_level_with_spin_orbit_per_eV_per_atom": 0.6, "dimensions_of_bonding": 3, "is_polar": true, "nearest_neighbours_Å": {"Pd–Zn": 2.65, "Mg–Pd": 2.69, "Ir–Zn": 2.78, "Y–Ir": 2.93}, "neighbours": {"Y1": "4 Ir at 2.93 Å, 2 Zn at 3.05 Å, 1 Pd at 3.20 Å, 4 Mg at 3.35 Å and 2 Y at 3.66 Å", "Y2": "4 Ir (2 at 2.93 and 2 at 2.99 Å), 1 Pd at 2.95 Å, 4 Mg (2 at 3.19 and 2 at 3.30 Å), 2 Zn at 3.24 Å and 1 Y at 3.66 Å", "Mg": "2 Pd at 2.69 Å, 2 Ir at 2.79 and 2.81 Å, 1 Mg at 3.08 Å, 1 Zn at 3.15 Å and 6 Y (2 at 3.19, 2 at 3.30 and 2 at 3.35 Å)", "Ir": "1 Zn at 2.78 Å, 2 Mg at 2.79 and 2.81 Å and 6 Y (4 at 2.93 and 2 at 2.99 Å)", "Pd": "2 Zn at 2.65 Å, 4 Mg at 2.69 Å and 3 Y (2 at 2.95 and 1 at 3.20 Å)", "Zn": "2 Pd at 2.65 Å, 2 Ir at 2.78 Å, 6 Y (2 at 3.05 and 4 at 3.24 Å) and 2 Mg at 3.15 Å"}, "shortest_distances_of_other_pairs_Å": {"Ir–Ir": 3.95, "Pd–Pd": 3.95, "Zn–Zn": 3.95}, "lowest_mixture_of_other_formulas": [{"formula": "YMgIr", "space_group": "Pnma", "share_of_atoms": 0.667, "formation_energy_eV_per_atom": -0.714, "structure_is_from": "OQMD"}, {"formula": "YPdZn", "space_group": "Pnma", "share_of_atoms": 0.333, "formation_energy_eV_per_atom": -0.771, "structure_is_from": "the Materials Project"}], "energy_above_that_mixture_meV_per_atom": 3}, "notes_on_the_results": {"notes": ["The formation energy is relative to hcp Y (ferromagnetic in r²SCAN, unlike the real metal; the moments lower it by about 40 meV per atom), hcp Mg, fcc Ir, fcc Pd (ferromagnetic in r²SCAN, unlike the real metal; the moments lower it by about 10 meV per atom) and hcp Zn.", "No lower state came from starting with parallel or opposed spins."]}, "run_times": {"relaxation_and_ground_state": ["The learned potential PET-MAD, first guess at the structure, which DFT may not use (9 atoms): 16 s on 4 vCPUs (AMD EPYC).", "Our DFT code, r²SCAN single point, 9 runs (9 atoms): from 14 s (192 k-points, light settings) to 35 s (180 k-points, spin-polarised, light settings) on 4 vCPUs (AMD EPYC), summing to 4.0 min.", "Our DFT code, r²SCAN single point, 5 runs (spin-polarised, light settings): from 11 s (9 atoms, 180 k-points) to 41 s (18 atoms, 5×5×5 k-mesh) on 16 vCPUs (AMD EPYC), summing to 2.4 min.", "Our DFT code, r²SCAN relaxation (9 atoms, 210 k-points, 5 steps): 12 s on 16 vCPUs (AMD EPYC).", "Our DFT code, r²SCAN single point with band energies (9 atoms, 240 k-points, bands at 198 k-points): 13 s on 16 vCPUs (AMD EPYC).", "Our DFT code, r²SCAN single point with density of states (9 atoms, 128 k-points, 1,024-point k-mesh for the density of states): 14 s on 16 vCPUs (AMD EPYC).", "Our DFT code, r²SCAN+SOC single point with density of states (9 atoms, 128 k-points, 1,024-point k-mesh for the density of states): 48 s on 16 vCPUs (AMD EPYC).", "Together these used 78 vCPU-minutes."]}}